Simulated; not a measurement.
{"formula": "Na10O3Br4", "space_group": "I4/mmm", "property": "orbital make-up of the electronic states", "method": {"name": "r²SCAN, with Löwdin's projections of the states", "program": "our DFT code", "known_error": "In our tests on 61 crystals, our DFT code and VASP agreed within 0.05 eV on a centre and 1 point on a share nine times in ten, but another choice of orbitals often changes a share by 10 to 60% of itself, and typically moves a centre by 0.1 eV, or by 0.3 for an early metal's d and 0.7 for a metal's p."}, "notes": ["Our DFT code projects the states on free atoms' orbitals, made orthogonal by Löwdin's method, and our own script averages over energy, so counts and shares are approximate.", "A shell's centre is the mean energy of the middle 80% of its filled states, over all its element's atoms, and its marks are the means around their 10% and 90% points. Its count includes its share of the bonds, so a formally empty shell has one too.", "What a shell has below the lowest energy that is counted, as in the 2s bands of N, O and F, is left out, so its count can be short.", "Energies are from the valence-band top, and states are counted down to −12 eV. A shell may have gaps between its marks, so its centre is a mean and needn't be a level. Weight in a distant band can pull a mark far out, and the centre too.", "The shares of the highest filled and the lowest empty state are means over any states that are degenerate with them. Those within 0.3 eV can differ, since a flatter band nearby can outweigh that state.", "These states are calculated without spin–orbit coupling, which would split Br 4p.", "The remaining notes are on the crystal's structure and ground state.", "The gap in r²SCAN is typically 20 to 30% too narrow, by our tests."], "caution": "Some of these results are doubtful; see the notes after them.", "values": {"filled_shells": {"O 2p": {"electrons_per_atom": 5.4, "centre_eV": -0.28, "lower_mark_eV": -0.5, "upper_mark_eV": -0.1}, "Br 4p": {"electrons_per_atom": 5.7, "centre_eV": -3.17, "lower_mark_eV": -3.7, "upper_mark_eV": -2.7}}, "shares_within_0.3_eV_of_the_valence_band_top_percent": {"O 2p": 92, "Br 4p": 3, "the rest": 6}, "shares_within_0.3_eV_of_the_conduction_band_bottom_percent": {"O 2p": 2, "Br 4p": 2, "the rest": 96}, "shares_of_the_highest_filled_state_percent": {"O 2p": 93, "Br 4p": 3, "the rest": 4}, "shares_of_the_lowest_empty_state_percent": {"the rest": 100}}, "structure": {"cell": {"a": 4.517, "c": 32.961}, "sites": [["Na", "4c", 0, 0.5, 0], ["Na", "4e", 0, 0, 0.069], ["Na", "4e", 0, 0, 0.2062], ["Na", "8g", 0, 0.5, 0.1378], ["O", "2a", 0, 0, 0], ["O", "4e", 0, 0, 0.138], ["Br", "4e", 0, 0, 0.2949], ["Br", "4e", 0, 0, 0.4312]], "relaxed_in": "r²SCAN", "starting_structure": "a calculated one from the Alexandria database"}, "ground_state": {"method": "r²SCAN", "program": "our DFT code", "energy_above_hull_meV_per_atom": 1, "magnetic_order": "none"}, "notes_on_the_results": {"notes": ["The rest of the states lies in shells that aren't named, such as most elements' outer s, or in no orbital, as between the atoms. At the conduction-band bottom it is so large that the named shells are a poor description. Most metals' empty p shells aren't projected on, so their neighbours' counts and shares take in part of that weight."]}, "run_times": {"this_property": ["Our DFT code, r²SCAN single point with density of states (17 atoms, 6×6×6 k-mesh, 13×13×13 k-mesh for the density of states): 36 s on 16 vCPUs (Intel Xeon)."]}}